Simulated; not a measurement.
{"formula": "MgZrNi2Bi2", "space_group": "I-42d", "property": "elastic stiffness", "method": {"name": "r²SCAN, from the stresses under strains of about 1% with the atoms relaxed, at 0 K", "program": "dft", "known_error": "In our tests of r²SCAN on semiconductors and insulators without moments, the bulk modulus was typically 6% from the measured one (167 crystals), and the shear modulus 4%, mostly too high (57)."}, "notes": ["The constants are the independent ones, in Voigt's notation, with x along a and y in the plane of a and b.", "The first three moduli are a polycrystal's, as Hill's means of Reuss's and Voigt's bounds, and they give the sound speeds and the Debye temperature. The hydrostatic bulk modulus is a single crystal's, in the limit of zero pressure. The minimum conductivity is Cahill's estimate of what vibrations alone would carry in the same solid fully disordered, at high temperature, and isn't the crystal's.", "An elastically stable crystal can still have unstable vibrations.", "The values leave out spin–orbit coupling.", "The remaining notes are on the crystal's structure and ground state.", "Without spin–orbit coupling, the gap in r²SCAN of a compound of Pb, Bi or Po can be far wider than the real one, as it is in PbTe and Bi₂Te₃."], "values": {"bulk_modulus_GPa": 97.7, "shear_modulus_GPa": 57.2, "young_modulus_GPa": 144, "poisson_ratio": 0.25, "elastically_stable": true, "elastic_constants_GPa": {"C11": 184, "C12": 57.1, "C13": 54.3, "C33": 181, "C44": 54.7, "C66": 50.6}, "density_g_per_cm3": 8.99, "hydrostatic_bulk_modulus_GPa": 97.7, "bulk_modulus_bounds_GPa": [97.7, 97.7], "shear_modulus_bounds_GPa": [57.0, 57.5], "universal_anisotropy_index": 0.05, "bulk_over_shear_modulus": 1.71, "young_moduli_along_x_y_z_GPa": [157, 157, 156], "linear_compressibilities_along_x_y_z_per_TPa": [3.36, 3.36, 3.52], "longitudinal_sound_speed_km_per_s": 4.4, "transverse_sound_speed_km_per_s": 2.52, "mean_sound_speed_km_per_s": 2.8, "debye_temperature_K": 307, "minimum_lattice_thermal_conductivity_W_per_m_K": 0.71}, "structure": {"cell": {"a": 6.218, "c": 12.434}, "sites": [["Mg", "4a", 0, 0, 0], ["Zr", "4b", 0, 0, 0.5], ["Ni", "8d", 0.2651, 0.25, 0.125], ["Bi", "8c", 0, 0, 0.2447]], "relaxed_in": "r²SCAN", "starting_structure": "a calculated one from the Open Quantum Materials Database"}, "ground_state": {"method": "r²SCAN", "program": "dft", "energy_above_hull_meV_per_atom": 0, "magnetic_order": "none"}, "run_times": {"this_property": ["r²SCAN relaxation in a fixed cell for the elastic constants, 4 runs (12 atoms, 11×11×11 k-mesh): from 3.3 min to 9.8 min (both of those: 5 steps) on 16 vCPUs (AMD EPYC), summing to 23 min."]}}